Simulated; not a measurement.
{"formula": "C4H9NaO7", "space_group": "P-1", "property": "electric field gradients and quadrupole couplings", "method": {"name": "r²SCAN+rVV10", "program": "dft", "known_error": "In our tests on 74 crystals, 83 quadrupole couplings of various elements lay typically 10% from the measured ones, and within 25% four times in five, though small ones can be far off."}, "notes": ["The gradients are for atoms at rest. Vzz is the tensor's principal value of largest size. A coupling is the size of eQVzz/h, for the isotope's tabulated quadrupole moment Q (Stone, IAEA, INDC(NDS)-0833, 2021). A site's number counts its element's sites in the structure's order.", "Our tests had no ²H. Where water or a CH₃, NH₃ or NH₄ group turns, a measured coupling is an average, and can be far smaller.", "The remaining notes are on the crystal's structure and ground state.", "The gap in r²SCAN+rVV10 is typically 20 to 30% too narrow, by our tests."], "caution": "Some of these results are doubtful; see the notes after them.", "values": {"sites": {"Na": {"Vzz_1e21_V_per_m2": -0.44, "asymmetry": 0.35, "Vzz_axis": "at 19° to its shortest bond (to O)", "isotope": "23Na", "quadrupole_coupling_size_MHz": 1.12, "highest_NQR_line_MHz": 0.571}, "H1": {"Vzz_1e21_V_per_m2": 1.35, "asymmetry": 0.35, "isotope": "2H", "quadrupole_coupling_size_MHz": 0.093, "highest_NQR_line_MHz": 0.078}, "H2": {"Vzz_1e21_V_per_m2": 3.47, "asymmetry": 0.13, "isotope": "2H", "quadrupole_coupling_size_MHz": 0.24, "highest_NQR_line_MHz": 0.187}, "H3": {"Vzz_1e21_V_per_m2": 3.31, "asymmetry": 0.13, "isotope": "2H", "quadrupole_coupling_size_MHz": 0.229, "highest_NQR_line_MHz": 0.179}, "H4": {"Vzz_1e21_V_per_m2": 3.84, "asymmetry": 0.11, "isotope": "2H", "quadrupole_coupling_size_MHz": 0.266, "highest_NQR_line_MHz": 0.207}, "H5": {"Vzz_1e21_V_per_m2": 3.48, "asymmetry": 0.13, "isotope": "2H", "quadrupole_coupling_size_MHz": 0.241, "highest_NQR_line_MHz": 0.188}, "H6": {"Vzz_1e21_V_per_m2": 3.92, "asymmetry": 0.12, "isotope": "2H", "quadrupole_coupling_size_MHz": 0.271, "highest_NQR_line_MHz": 0.211}, "H7": {"Vzz_1e21_V_per_m2": 2.72, "asymmetry": 0.05, "isotope": "2H", "quadrupole_coupling_size_MHz": 0.188, "highest_NQR_line_MHz": 0.143}, "H8": {"Vzz_1e21_V_per_m2": 3.4, "asymmetry": 0.13, "isotope": "2H", "quadrupole_coupling_size_MHz": 0.235, "highest_NQR_line_MHz": 0.184}, "H9": {"Vzz_1e21_V_per_m2": 2.82, "asymmetry": 0.06, "isotope": "2H", "quadrupole_coupling_size_MHz": 0.195, "highest_NQR_line_MHz": 0.149}, "C1": {"Vzz_1e21_V_per_m2": 3.54, "asymmetry": 0.65}, "C2": {"Vzz_1e21_V_per_m2": 3.64, "asymmetry": 0.31}, "C3": {"Vzz_1e21_V_per_m2": 3.15, "asymmetry": 0.56}, "C4": {"Vzz_1e21_V_per_m2": 3.28, "asymmetry": 0.44}, "O1": {"Vzz_1e21_V_per_m2": -10.1, "asymmetry": 0.99, "isotope": "17O", "quadrupole_coupling_size_MHz": 6.23, "highest_NQR_line_MHz": 1.65}, "O2": {"Vzz_1e21_V_per_m2": -14.3, "asymmetry": 0.19, "isotope": "17O", "quadrupole_coupling_size_MHz": 8.84, "highest_NQR_line_MHz": 2.63}, "O3": {"Vzz_1e21_V_per_m2": 11.5, "asymmetry": 0.05, "isotope": "17O", "quadrupole_coupling_size_MHz": 7.14, "highest_NQR_line_MHz": 2.14}, "O4": {"Vzz_1e21_V_per_m2": -13.7, "asymmetry": 0.83, "isotope": "17O", "quadrupole_coupling_size_MHz": 8.47, "highest_NQR_line_MHz": 2.3}, "O5": {"Vzz_1e21_V_per_m2": -12.6, "asymmetry": 0.84, "isotope": "17O", "quadrupole_coupling_size_MHz": 7.78, "highest_NQR_line_MHz": 2.11}, "O6": {"Vzz_1e21_V_per_m2": -13.7, "asymmetry": 0.45, "isotope": "17O", "quadrupole_coupling_size_MHz": 8.51, "highest_NQR_line_MHz": 2.46}, "O7": {"Vzz_1e21_V_per_m2": -13.8, "asymmetry": 0.82, "isotope": "17O", "quadrupole_coupling_size_MHz": 8.56, "highest_NQR_line_MHz": 2.33}}}, "structure": {"cell": {"a": 5.858, "b": 6.078, "c": 11.143, "alpha": 103.76, "beta": 91.23, "gamma": 99.19}, "sites": [["Na", "2i", 0.2465, 0.4596, 0.0691], ["H", "2i", 0.0928, 0.2479, 0.4947], ["H", "2i", 0.1761, 0.1637, 0.2309], ["H", "2i", 0.1832, 0.8993, 0.0473], ["H", "2i", 0.1801, 0.7894, 0.906], ["H", "2i", 0.2408, 0.3621, 0.8272], ["H", "2i", 0.3644, 0.1642, 0.8366], ["H", "2i", 0.4231, 0.6904, 0.3574], ["H", "2i", 0.432, 0.1593, 0.199], ["H", "2i", 0.4809, 0.2266, 0.4306], ["C", "2i", 0.0571, 0.6888, 0.3503], ["C", "2i", 0.1897, 0.8077, 0.6485], ["C", "2i", 0.2837, 0.7165, 0.4193], ["C", "2i", 0.3385, 0.7643, 0.5413], ["O", "2i", 0.0271, 0.2029, 0.3693], ["O", "2i", 0.0485, 0.6382, 0.2364], ["O", "2i", 0.131, 0.2847, 0.5908], ["O", "2i", 0.1421, 0.7533, 0.9843], ["O", "2i", 0.2781, 0.1572, 0.1621], ["O", "2i", 0.2881, 0.8525, 0.7548], ["O", "2i", 0.3773, 0.3293, 0.8676]], "relaxed_in": "r²SCAN+rVV10", "starting_structure": "a measured one from the Crystallography Open Database"}, "ground_state": {"method": "r²SCAN+rVV10", "program": "dft", "energy_above_hull_meV_per_atom": 103, "magnetic_order": "none"}, "notes_on_the_results": {"notes": ["Where the asymmetry is near 1, Vzz's sign and axis say little."]}, "run_times": {"this_property": ["r²SCAN+rVV10 single point with electric field gradients (42 atoms, 108 k-points): 18 s on 16 vCPUs (AMD EPYC)."]}}